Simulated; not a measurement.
{"formula": "Ni3Pt2Cu", "space_group": "C2/m", "property": "electric field gradients and quadrupole couplings", "method": {"name": "r²SCAN", "program": "our DFT code", "known_error": "These runs use our DFT code's usual PAW data, as the ground state did."}, "notes": ["The gradients are for atoms at rest. Vzz is the tensor's principal value of largest size. A coupling is the size of eQVzz/h, for the isotope's tabulated quadrupole moment Q (Stone, IAEA, INDC(NDS)-0833, 2021). A site's number counts its element's sites in the structure's order.", "Spin–orbit coupling is left out, which can move the gradients at and beside Pt. In our tests it moved some heavy elements' by next to nothing, and Bi's in Bi₂Se₃ by over half.", "The gradients are those of the magnetic state, whose order, uneven filling of the orbitals or slight distortion can give a site a gradient or an asymmetry that the structure's symmetry forbids. Where it makes a site's atoms differ, the largest is given. An NQR line leaves out the hyperfine field of that order, which would split it.", "The remaining notes are on the crystal's structure and ground state.", "r²SCAN can give a metal moments that are too large, or that the real one lacks, and can choose the wrong order."], "caution": "Some of these results are doubtful; see the notes after them.", "values": {"sites": {"Ni1": {"Vzz_1e21_V_per_m2": -3.56, "asymmetry": 0.79, "isotope": "61Ni", "quadrupole_coupling_size_MHz": 14.0, "highest_NQR_line_MHz": 7.68}, "Ni2": {"Vzz_1e21_V_per_m2": -3.11, "asymmetry": 0.12, "isotope": "61Ni", "quadrupole_coupling_size_MHz": 12.2, "highest_NQR_line_MHz": 6.11}, "Ni3": {"Vzz_1e21_V_per_m2": 2.39, "asymmetry": 0.36, "isotope": "61Ni", "quadrupole_coupling_size_MHz": 9.38, "highest_NQR_line_MHz": 4.79}, "Pt1": {"Vzz_1e21_V_per_m2": 4.48, "asymmetry": 0.95, "Vzz_axis": "at 36° to its shortest bond (to Ni)"}, "Pt2": {"Vzz_1e21_V_per_m2": 7.13, "asymmetry": 0.44, "Vzz_axis": "along b"}, "Cu": {"Vzz_1e21_V_per_m2": 1.08, "asymmetry": 0.17, "isotope": "63Cu", "quadrupole_coupling_size_MHz": 5.75, "highest_NQR_line_MHz": 2.89}}}, "structure": {"cell": {"a": 13.281, "b": 3.651, "c": 7.448, "beta": 123.99}, "sites": [["Ni", "4i", 0.0796, 0, 0.4593], ["Ni", "4i", 0.2513, 0, 0.3796], ["Ni", "4i", 0.4191, 0, 0.3058], ["Pt", "4i", 0.2452, 0, 0.8625], ["Pt", "4i", 0.4173, 0, 0.7779], ["Cu", "4i", 0.0832, 0, 0.957]], "relaxed_in": "r²SCAN", "starting_structure": "a calculated one from the Alexandria database"}, "ground_state": {"method": "r²SCAN", "program": "our DFT code", "energy_above_hull_meV_per_atom": 45, "magnetic_order": "ferromagnetic"}, "notes_on_the_results": {"notes": ["By Löwdin's projections in our DFT code, Pt1's d orbitals hold 9.09 electrons, and dxy + dx²−y² − (dxz + dyz)/2 − dz² is −0.03, with z along the axis of Vzz; Pt2's d orbitals hold 9.10 electrons, and dxy + dx²−y² − (dxz + dyz)/2 − dz² is −0.03, with z along the axis of Vzz. These counts move charge from anions to cations, so they compare only between sites with like neighbours, and to about 0.03 electron. A positive imbalance makes Vzz more positive, but uneven p orbitals, which aren't counted, often outweigh it.", "The gradient at Pt1 and Pt2 is what is left of large parts that cancel.", "The gradient at Ni1, Ni2 and Ni3 is less sure than the known error says. In our repeats of gradients over 0.3 × 10²¹ V/m² that passed our other checks, our DFT code's and VASP's sizes differed by over a quarter at 17 of 48 sites of Ni, against 4% of the sites of most other elements.", "At Ni1, Ni2, Ni3 and Cu, a coarser mesh of k-points may change the gradient by up to a quarter, or by 0.04 × 10²¹ V/m² where it is small.", "We haven't compared a gradient at Pt1 and Pt2 with measurement, so the known error doesn't cover it.", "Where the asymmetry is near 1, Vzz's sign and axis say little."]}, "run_times": {"this_property": ["Our DFT code, r²SCAN single point with electric field gradients (12 atoms, 1,152 k-points, spin-polarised): 1.9 min on 16 vCPUs (Intel Xeon).", "Our DFT code, r²SCAN single point with electric field gradients on a coarser k-mesh as a check (12 atoms, 675 k-points, spin-polarised): 3.9 min on 16 vCPUs (Intel Xeon).", "Our DFT code, r²SCAN single point (12 atoms, 768 k-points, spin-polarised): 1.9 min on 16 vCPUs (Intel Xeon).", "Together these used 2.1 vCPU-hours."]}}